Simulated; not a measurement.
{"material": "amorphous Tb₀.₈B₀.₂O₁.₅ on 4H-SiC", "family": "amorphous insulators on GaN and silicon carbide", "design": {"channel": "4H-SiC", "host": "Tb", "guest": "B", "share": 0.2, "nitrogen": 0}, "what": "one periodic stack of amorphous Tb₀.₈B₀.₂O₁.₅ and 4H-SiC(0001), with two interfaces", "formula": "Tb32B8C120H24O72Si120", "method": "Quenched from the melt with the learned potential PET-MAD, and partly relaxed in r²SCAN (our DFT code) with the channel's inner planes held. The barriers use this stack's line-up, HSE06 edges for the channel, and dielectric-dependent PBE0 edges for the vibrating glass. The channel is two mirrored halves, whose backs are capped with hydrogen and face each other across a gap.", "check_against_measurements": {"summary": "Barriers for holes were compared with 18 photoemission values from three groups, mostly of simple oxides on GaN. A change of insulator within one group's values was 0.63 eV off, against 1.03 eV for predicting no change, but among the metal oxides alone it was hardly better than predicting no change. Barriers for electrons failed the same check (1.6 eV off, no better than no change), and oxynitrides, the interface's own dipole and the other properties are unchecked.", "properties": {"barrier for holes": {"bar": "missed, with an error in a change of 0.63 eV, where 0.5 was allowed and predicting no change gives 1.03", "least_change_taken_as_resolved": "0.65 eV"}}, "failed": {"barrier for electrons": "an error in a change of 1.63 eV, against a bar of 0.50 and 1.60 for predicting no change"}}, "known_limit": "Against 12 measured cases on GaN and SiC, ten of this method's conduction edges were within about 0.8 eV, as often high as low. MgO's was about 3 eV too low, and that of an oxide of Al and Ti 1.5 eV too high. So a change in the barrier for electrons between insulators was no better than predicting none. Where our DFT code holds a lanthanide's 4f shell in the core, it uses pslibrary's PAW files with an added f projector. That projector was set by agreement with VASP, so a repeat in VASP isn't wholly independent.", "caveats": ["The learned potential treated Tb as Y. DFT has Tb with its 4f shell in the core, so the edges leave out any 4f levels.", "By our own rule, a cell is partly crystallised if its cations' strongest Bragg peak is over half a perfect crystal's. Glassy ones have 0.15 to 0.4 of it, and some lie between.", "The hybrid's gaps of these glasses can miss those of real films by about 2 eV either way. Silica's is 9.9 eV against a measured 8.9 (Afanas'ev and Stesmans, 2000), and MgO's barriers on GaN are 2.3 eV for holes and 0.1 for electrons, against a measured 1.2 and 2.8 (Supardan and colleagues, 2019)."], "quench_ps": 13.8, "partly_crystallised": false, "strongest_bragg_peak_of_the_cations": 0.374, "barriers_ev": {"electrons": 0.251, "holes": 2.504}, "r2scan_gap_at_one_k_point_ev": 2.18, "largest_force_left_ev_angstrom": 0.055, "structure_from_learned_potential": {"lattice_angstrom": [[9.228, 5.328, 0.0], [-9.228, 5.328, 0.0], [0.0, 0.0, 45.867]], "sites_fractional": [["Si", 0.0026, 0.5026, 0.598], ["Si", 0.1734, 0.8349, 0.5985], ["Si", 0.9989, 0.9992, 0.5946], ["Si", 0.1678, 0.3364, 0.5995], ["Si", 0.3369, 0.6699, 0.5961], ["Si", 0.3337, 0.1673, 0.6008], ["Si", 0.4982, 0.502, 0.5992], ["Si", 0.6658, 0.8376, 0.5959], ["Si", 0.5068, 0.0017, 0.5944], ["Si", 0.6668, 0.3364, 0.5977], ["Si", 0.8393, 0.6754, 0.597], ["Si", 0.8394, 0.1693, 0.5967], ["C", 0.1684, 0.6686, 0.5835], ["C", 0.3378, 0.0039, 0.5849], ["C", 0.1681, 0.1684, 0.5851], ["C", 0.3336, 0.4999, 0.5839], ["C", 0.5021, 0.8352, 0.5814], ["C", 0.4983, 0.3344, 0.5851], ["C", 0.668, 0.6693, 0.5851], ["C", 0.8339, 0.0008, 0.5824], ["C", 0.6718, 0.1718, 0.5833], ["C", 0.8343, 0.5047, 0.5846], ["C", 0.0059, 0.8359, 0.583], ["C", 0.0037, 0.3366, 0.5839], ["Si", 0.1667, 0.6669, 0.5427], ["Si", 0.3337, 0.0009, 0.543], ["Si", 0.1677, 0.1677, 0.5432], ["Si", 0.3329, 0.4992, 0.5429], ["Si", 0.5001, 0.8333, 0.5414], ["Si", 0.4989, 0.3331, 0.5434], ["Si", 0.6664, 0.6666, 0.543], ["Si", 0.8332, 0.0002, 0.5419], ["Si", 0.6678, 0.168, 0.5423], ["Si", 0.8334, 0.5009, 0.543], ["Si", 0.0012, 0.8332, 0.5422], ["Si", 0.0013, 0.3343, 0.5429], ["C", 0.1667, 0.5, 0.529], ["C", 0.3333, 0.8333, 0.529], ["C", 0.1667, 1.0, 0.529], ["C", 0.3333, 0.3333, 0.529], ["C", 0.5, 0.6667, 0.529], ["C", 0.5, 0.1667, 0.529], ["C", 0.6667, 0.5, 0.529], ["C", 0.8333, 0.8333, 0.529], ["C", 0.6667, 1.0, 0.529], ["C", 0.8333, 0.3333, 0.529], ["C", 0.0, 0.6667, 0.529], ["C", 0.0, 0.1667, 0.529], ["Si", 0.1667, 0.5, 0.4877], ["Si", 0.3333, 0.8333, 0.4877], ["Si", 0.1667, 1.0, 0.4877], ["Si", 0.3333, 0.3333, 0.4877], ["Si", 0.5, 0.6667, 0.4877], ["Si", 0.5, 0.1667, 0.4877], ["Si", 0.6667, 0.5, 0.4877], ["Si", 0.8333, 0.8333, 0.4877], ["Si", 0.6667, 1.0, 0.4877], ["Si", 0.8333, 0.3333, 0.4877], ["Si", 0.0, 0.6667, 0.4877], ["Si", 0.0, 0.1667, 0.4877], ["C", 0.1667, 0.6667, 0.4739], ["C", 0.3333, 0.0, 0.4739], ["C", 0.1667, 0.1667, 0.4739], ["C", 0.3333, 0.5, 0.4739], ["C", 0.5, 0.8333, 0.4739], ["C", 0.5, 0.3333, 0.4739], ["C", 0.6667, 0.6667, 0.4739], ["C", 0.8333, 0.0, 0.4739], ["C", 0.6667, 0.1667, 0.4739], ["C", 0.8333, 0.5, 0.4739], ["C", 0.0, 0.8333, 0.4739], ["C", 0.0, 0.3333, 0.4739], ["Si", 0.1667, 0.6667, 0.4328], ["Si", 0.3333, 0.0, 0.4328], ["Si", 0.1667, 0.1667, 0.4328], ["Si", 0.3333, 0.5, 0.4328], ["Si", 0.5, 0.8333, 0.4328], ["Si", 0.5, 0.3333, 0.4328], ["Si", 0.6667, 0.6667, 0.4328], ["Si", 0.8333, 0.0, 0.4328], ["Si", 0.6667, 0.1667, 0.4328], ["Si", 0.8333, 0.5, 0.4328], ["Si", 0.0, 0.8333, 0.4328], ["Si", 0.0, 0.3333, 0.4328], ["C", 1.0, 0.5, 0.4192], ["C", 0.1667, 0.8333, 0.4192], ["C", 0.0, 0.0, 0.4192], ["C", 0.1667, 0.3333, 0.4192], ["C", 0.3333, 0.6667, 0.4192], ["C", 0.3333, 0.1667, 0.4192], ["C", 0.5, 0.5, 0.4192], ["C", 0.6667, 0.8333, 0.4192], ["C", 0.5, 1.0, 0.4192], ["C", 0.6667, 0.3333, 0.4192], ["C", 0.8333, 0.6667, 0.4192], ["C", 0.8333, 0.1667, 0.4192], ["Si", 1.0, 0.5, 0.3779], ["Si", 0.1667, 0.8333, 0.3779], ["Si", 0.0, 0.0, 0.3779], ["Si", 0.1667, 0.3333, 0.3779], ["Si", 0.3333, 0.6667, 0.3779], ["Si", 0.3333, 0.1667, 0.3779], ["Si", 0.5, 0.5, 0.3779], ["Si", 0.6667, 0.8333, 0.3779], ["Si", 0.5, 1.0, 0.3779], ["Si", 0.6667, 0.3333, 0.3779], ["Si", 0.8333, 0.6667, 0.3779], ["Si", 0.8333, 0.1667, 0.3779], ["C", 0.1667, 0.6667, 0.3641], ["C", 0.3333, 0.0, 0.3641], ["C", 0.1667, 0.1667, 0.3641], ["C", 0.3333, 0.5, 0.3641], ["C", 0.5, 0.8333, 0.3641], ["C", 0.5, 0.3333, 0.3641], ["C", 0.6667, 0.6667, 0.3641], ["C", 0.8333, 0.0, 0.3641], ["C", 0.6667, 0.1667, 0.3641], ["C", 0.8333, 0.5, 0.3641], ["C", 0.0, 0.8333, 0.3641], ["C", 0.0, 0.3333, 0.3641], ["H", 0.1667, 0.6667, 0.3408], ["H", 0.3333, 0.0, 0.3408], ["H", 0.1667, 0.1667, 0.3408], ["H", 0.3333, 0.5, 0.3408], ["H", 0.5, 0.8333, 0.3408], ["H", 0.5, 0.3333, 0.3408], ["H", 0.6667, 0.6667, 0.3408], ["H", 0.8333, 0.0, 0.3408], ["H", 0.6667, 0.1667, 0.3408], ["H", 0.8333, 0.5, 0.3408], ["H", 0.0, 0.8333, 0.3408], ["H", 0.0, 0.3333, 0.3408], ["Si", 0.9974, 0.5034, 0.9981], ["Si", 0.1651, 0.8353, 0.0003], ["Si", 0.9953, 0.0044, 0.999], ["Si", 0.1595, 0.3354, 0.0002], ["Si", 0.3338, 0.6701, 0.0017], ["Si", 0.3273, 0.1665, 0.9988], ["Si", 0.4945, 0.4986, 0.9982], ["Si", 0.6676, 0.8388, 0.0007], ["Si", 0.5016, 0.0004, 0.9999], ["Si", 0.6616, 0.3323, 0.9977], ["Si", 0.8309, 0.6716, 0.9984], ["Si", 0.831, 0.1728, 0.9993], ["C", 0.1643, 0.6678, 0.0136], ["C", 0.3329, 0.0026, 0.013], ["C", 0.1634, 0.1684, 0.0131], ["C", 0.3311, 0.5005, 0.0135], ["C", 0.5003, 0.8354, 0.0147], ["C", 0.496, 0.3333, 0.0121], ["C", 0.6625, 0.6668, 0.0125], ["C", 0.8322, 0.0051, 0.0139], ["C", 0.6642, 0.17, 0.0135], ["C", 0.8292, 0.5016, 0.0118], ["C", 0.9976, 0.8369, 0.0129], ["C", 0.9964, 0.3382, 0.0137], ["Si", 0.1657, 0.6664, 0.0548], ["Si", 0.3334, 0.0008, 0.0545], ["Si", 0.1661, 0.1666, 0.0545], ["Si", 0.3333, 0.4999, 0.0548], ["Si", 0.5004, 0.834, 0.0553], ["Si", 0.4994, 0.3333, 0.0541], ["Si", 0.6658, 0.6662, 0.0543], ["Si", 0.8334, 0.0011, 0.0548], ["Si", 0.6664, 0.1677, 0.0546], ["Si", 0.8325, 0.4999, 0.0539], ["Si", 0.9993, 0.8339, 0.0544], ["Si", 0.9992, 0.3344, 0.0546], ["C", 0.1667, 0.5, 0.0685], ["C", 0.3333, 0.8333, 0.0685], ["C", 0.1667, 1.0, 0.0685], ["C", 0.3333, 0.3333, 0.0685], ["C", 0.5, 0.6667, 0.0685], ["C", 0.5, 0.1667, 0.0685], ["C", 0.6667, 0.5, 0.0685], ["C", 0.8333, 0.8333, 0.0685], ["C", 0.6667, 1.0, 0.0685], ["C", 0.8333, 0.3333, 0.0685], ["C", 0.0, 0.6667, 0.0685], ["C", 0.0, 0.1667, 0.0685], ["Si", 0.1667, 0.5, 0.1098], ["Si", 0.3333, 0.8333, 0.1098], ["Si", 0.1667, 1.0, 0.1098], ["Si", 0.3333, 0.3333, 0.1098], ["Si", 0.5, 0.6667, 0.1098], ["Si", 0.5, 0.1667, 0.1098], ["Si", 0.6667, 0.5, 0.1098], ["Si", 0.8333, 0.8333, 0.1098], ["Si", 0.6667, 1.0, 0.1098], ["Si", 0.8333, 0.3333, 0.1098], ["Si", 0.0, 0.6667, 0.1098], ["Si", 0.0, 0.1667, 0.1098], ["C", 0.1667, 0.6667, 0.1235], ["C", 0.3333, 0.0, 0.1235], ["C", 0.1667, 0.1667, 0.1235], ["C", 0.3333, 0.5, 0.1235], ["C", 0.5, 0.8333, 0.1235], ["C", 0.5, 0.3333, 0.1235], ["C", 0.6667, 0.6667, 0.1235], ["C", 0.8333, 0.0, 0.1235], ["C", 0.6667, 0.1667, 0.1235], ["C", 0.8333, 0.5, 0.1235], ["C", 0.0, 0.8333, 0.1235], ["C", 0.0, 0.3333, 0.1235], ["Si", 0.1667, 0.6667, 0.1647], ["Si", 0.3333, 0.0, 0.1647], ["Si", 0.1667, 0.1667, 0.1647], ["Si", 0.3333, 0.5, 0.1647], ["Si", 0.5, 0.8333, 0.1647], ["Si", 0.5, 0.3333, 0.1647], ["Si", 0.6667, 0.6667, 0.1647], ["Si", 0.8333, 0.0, 0.1647], ["Si", 0.6667, 0.1667, 0.1647], ["Si", 0.8333, 0.5, 0.1647], ["Si", 0.0, 0.8333, 0.1647], ["Si", 0.0, 0.3333, 0.1647], ["C", 1.0, 0.5, 0.1783], ["C", 0.1667, 0.8333, 0.1783], ["C", 0.0, 0.0, 0.1783], ["C", 0.1667, 0.3333, 0.1783], ["C", 0.3333, 0.6667, 0.1783], ["C", 0.3333, 0.1667, 0.1783], ["C", 0.5, 0.5, 0.1783], ["C", 0.6667, 0.8333, 0.1783], ["C", 0.5, 1.0, 0.1783], ["C", 0.6667, 0.3333, 0.1783], ["C", 0.8333, 0.6667, 0.1783], ["C", 0.8333, 0.1667, 0.1783], ["Si", 1.0, 0.5, 0.2196], ["Si", 0.1667, 0.8333, 0.2196], ["Si", 0.0, 0.0, 0.2196], ["Si", 0.1667, 0.3333, 0.2196], ["Si", 0.3333, 0.6667, 0.2196], ["Si", 0.3333, 0.1667, 0.2196], ["Si", 0.5, 0.5, 0.2196], ["Si", 0.6667, 0.8333, 0.2196], ["Si", 0.5, 1.0, 0.2196], ["Si", 0.6667, 0.3333, 0.2196], ["Si", 0.8333, 0.6667, 0.2196], ["Si", 0.8333, 0.1667, 0.2196], ["C", 0.1667, 0.6667, 0.2333], ["C", 0.3333, 0.0, 0.2333], ["C", 0.1667, 0.1667, 0.2333], ["C", 0.3333, 0.5, 0.2333], ["C", 0.5, 0.8333, 0.2333], ["C", 0.5, 0.3333, 0.2333], ["C", 0.6667, 0.6667, 0.2333], ["C", 0.8333, 0.0, 0.2333], ["C", 0.6667, 0.1667, 0.2333], ["C", 0.8333, 0.5, 0.2333], ["C", 0.0, 0.8333, 0.2333], ["C", 0.0, 0.3333, 0.2333], ["H", 0.1667, 0.6667, 0.2567], ["H", 0.3333, 0.0, 0.2567], ["H", 0.1667, 0.1667, 0.2567], ["H", 0.3333, 0.5, 0.2567], ["H", 0.5, 0.8333, 0.2567], ["H", 0.5, 0.3333, 0.2567], ["H", 0.6667, 0.6667, 0.2567], ["H", 0.8333, 0.0, 0.2567], ["H", 0.6667, 0.1667, 0.2567], ["H", 0.8333, 0.5, 0.2567], ["H", 0.0, 0.8333, 0.2567], ["H", 0.0, 0.3333, 0.2567], ["O", 0.9573, 0.7294, 0.7645], ["Tb", 0.9532, 0.8623, 0.8016], ["O", 0.8438, 0.1608, 0.6316], ["Tb", 0.0077, 0.654, 0.6654], ["O", 0.7159, 0.829, 0.7507], ["Tb", 0.5282, 0.3718, 0.668], ["O", 0.5964, 0.8479, 0.9019], ["O", 0.6229, 0.5271, 0.7077], ["O", 0.9984, 0.5173, 0.9619], ["O", 0.9815, 0.4508, 0.7997], ["O", 0.3145, 0.1256, 0.7454], ["O", 0.2416, 0.7002, 0.6772], ["Tb", 0.1319, 0.1518, 0.6673], ["O", 0.3202, 0.907, 0.9135], ["O", 0.3273, 0.1624, 0.637], ["O", 0.0046, 0.4445, 0.8807], ["Tb", 0.0082, 0.0599, 0.8712], ["Tb", 0.377, 0.9491, 0.6701], ["O", 0.8885, 0.9025, 0.9045], ["O", 0.6029, 0.9571, 0.6742], ["O", 0.3429, 0.679, 0.966], ["Tb", 0.5488, 0.1598, 0.7344], ["O", 0.2117, 0.5435, 0.7164], ["O", 0.3211, 0.3392, 0.6878], ["O", 0.527, 0.1795, 0.6853], ["Tb", 0.3289, 0.5428, 0.6658], ["O", 0.9688, 0.8376, 0.8485], ["O", 0.8376, 0.4388, 0.7371], ["B", 0.8668, 0.4064, 0.8184], ["O", 0.306, 0.5328, 0.9121], ["O", 0.2799, 0.3087, 0.7881], ["O", 0.0043, 0.871, 0.6731], ["O", 0.662, 0.3336, 0.6332], ["Tb", 0.6465, 0.3453, 0.8591], ["Tb", 0.4781, 0.8002, 0.7398], ["B", 0.8312, 0.3753, 0.7113], ["O", 0.3195, 0.1645, 0.962], ["O", 0.1488, 0.3345, 0.9651], ["O", 0.8668, 0.7151, 0.6337], ["Tb", 0.0846, 0.307, 0.8039], ["O", 0.7018, 0.6859, 0.7927], ["B", 0.6577, 0.7705, 0.7772], ["Tb", 0.4634, 0.5241, 0.8104], ["O", 0.9152, 0.1891, 0.8949], ["O", 0.4875, 0.3407, 0.8302], ["O", 0.998, 0.5054, 0.6329], ["O", 0.0161, 0.6988, 0.9132], ["Tb", 0.3852, 0.1827, 0.795], ["O", 0.0575, 0.3187, 0.7562], ["Tb", 0.8114, 0.0243, 0.9339], ["Tb", 0.0612, 0.5299, 0.7553], ["Tb", 0.2618, 0.5384, 0.8652], ["O", 0.0882, 0.6807, 0.7149], ["O", 0.9868, 0.0078, 0.963], ["Tb", 0.4707, 0.1198, 0.9359], ["O", 0.4856, 0.9754, 0.829], ["O", 0.3569, 0.6829, 0.6305], ["O", 0.1673, 0.8344, 0.9647], ["B", 0.1878, 0.6455, 0.7043], ["O", 0.8009, 0.2323, 0.7111], ["O", 0.5673, 0.1648, 0.8908], ["O", 0.6514, 0.3275, 0.9612], ["O", 0.7438, 0.542, 0.8872], ["Tb", 0.7089, 0.7571, 0.8721], ["O", 0.5108, 0.9958, 0.9647], ["O", 0.8293, 0.1778, 0.9643], ["O", 0.6595, 0.8546, 0.6318], ["O", 0.5431, 0.781, 0.7891], ["O", 0.1703, 0.3349, 0.6355], ["Tb", 0.9895, 0.6566, 0.8673], ["O", 0.4757, 0.5397, 0.7454], ["Tb", 0.303, 0.7826, 0.8117], ["O", 0.7808, 0.9469, 0.8445], ["O", 0.4811, 0.4917, 0.9614], ["Tb", 0.7223, 0.5516, 0.7538], ["B", 0.9885, 0.3097, 0.8783], ["O", 0.8377, 0.4383, 0.6849], ["Tb", 0.1843, 0.8826, 0.7473], ["O", 0.6725, 0.8458, 0.9649], ["B", 0.5319, 0.5781, 0.7171], ["Tb", 0.4654, 0.9337, 0.8785], ["Tb", 0.8174, 0.5175, 0.9348], ["Tb", 0.2753, 0.3222, 0.934], ["O", 0.0503, 0.1321, 0.712], ["O", 0.1823, 0.131, 0.9043], ["O", 0.2659, 0.5409, 0.8154], ["Tb", 0.6962, 0.0289, 0.8108], ["O", 0.4998, 0.6645, 0.7004], ["O", 0.5786, 0.3249, 0.768], ["O", 0.9249, 0.0619, 0.7898], ["O", 0.4925, 0.6116, 0.8541], ["O", 0.8294, 0.6784, 0.9626], ["Tb", 0.5054, 0.6843, 0.9379], ["B", 0.6028, 0.9265, 0.6459], ["Tb", 0.08, 0.923, 0.9315], ["O", 0.0776, 0.2968, 0.8553], ["O", 0.6389, 0.0406, 0.7579], ["Tb", 0.8729, 0.0984, 0.7423], ["O", 0.7768, 0.2613, 0.8247], ["O", 0.2377, 0.7305, 0.8585], ["Tb", 0.1886, 0.6801, 0.935], ["O", 0.8426, 0.5069, 0.832], ["O", 0.9832, 0.9803, 0.631], ["O", 0.3861, 0.9279, 0.7186], ["O", 0.203, 0.9377, 0.7964], ["B", 0.9479, 0.8551, 0.6466], ["O", 0.1794, 0.8372, 0.6339], ["Tb", 0.7372, 0.2167, 0.6632], ["O", 0.2672, 0.7392, 0.7648], ["O", 0.5296, 0.9933, 0.6304], ["O", 0.4931, 0.5031, 0.6349], ["Tb", 0.2503, 0.301, 0.737]]}, "structure_after_r2scan": {"lattice_angstrom": [[9.228, 5.328, 0.0], [-9.228, 5.328, 0.0], [0.0, 0.0, 45.867]], "sites_fractional": [["Si", 0.0021, 0.4999, 0.598], ["Si", 0.1719, 0.8322, 0.5988], ["Si", 0.9977, 0.996, 0.5947], ["Si", 0.167, 0.3348, 0.5992], ["Si", 0.3375, 0.6713, 0.5966], ["Si", 0.3328, 0.1656, 0.6006], ["Si", 0.4987, 0.5009, 0.5991], ["Si", 0.6665, 0.8355, 0.5956], ["Si", 0.5078, 0.0006, 0.5946], ["Si", 0.6672, 0.3347, 0.5979], ["Si", 0.8383, 0.6726, 0.5968], ["Si", 0.8409, 0.1671, 0.5971], ["C", 0.1682, 0.6669, 0.5838], ["C", 0.3376, 0.0018, 0.5854], ["C", 0.167, 0.1663, 0.5853], ["C", 0.3339, 0.5004, 0.5844], ["C", 0.5025, 0.8344, 0.5815], ["C", 0.4986, 0.3331, 0.5853], ["C", 0.6679, 0.6674, 0.585], ["C", 0.8341, 0.999, 0.5824], ["C", 0.6726, 0.1704, 0.5837], ["C", 0.8342, 0.5027, 0.5847], ["C", 0.0055, 0.8338, 0.5831], ["C", 0.0034, 0.3348, 0.5838], ["Si", 0.1667, 0.6665, 0.5428], ["Si", 0.3338, 0.0004, 0.5431], ["Si", 0.1673, 0.1672, 0.5432], ["Si", 0.3328, 0.4995, 0.5431], ["Si", 0.5002, 0.8332, 0.5415], ["Si", 0.499, 0.3329, 0.5434], ["Si", 0.6665, 0.6663, 0.5429], ["Si", 0.8332, 1.0, 0.5419], ["Si", 0.6681, 0.1678, 0.5425], ["Si", 0.8334, 0.5006, 0.543], ["Si", 0.0013, 0.8328, 0.5422], ["Si", 0.0011, 0.3339, 0.5428], ["C", 0.1667, 0.5, 0.529], ["C", 0.3333, 0.8333, 0.529], ["C", 0.1667, 1.0, 0.529], ["C", 0.3333, 0.3333, 0.529], ["C", 0.5, 0.6667, 0.529], ["C", 0.5, 0.1667, 0.529], ["C", 0.6667, 0.5, 0.529], ["C", 0.8333, 0.8333, 0.529], ["C", 0.6667, 1.0, 0.529], ["C", 0.8333, 0.3333, 0.529], ["C", 0.0, 0.6667, 0.529], ["C", 0.0, 0.1667, 0.529], ["Si", 0.1667, 0.5, 0.4877], ["Si", 0.3333, 0.8333, 0.4877], ["Si", 0.1667, 1.0, 0.4877], ["Si", 0.3333, 0.3333, 0.4877], ["Si", 0.5, 0.6667, 0.4877], ["Si", 0.5, 0.1667, 0.4877], ["Si", 0.6667, 0.5, 0.4877], ["Si", 0.8333, 0.8333, 0.4877], ["Si", 0.6667, 1.0, 0.4877], ["Si", 0.8333, 0.3333, 0.4877], ["Si", 0.0, 0.6667, 0.4877], ["Si", 0.0, 0.1667, 0.4877], ["C", 0.1667, 0.6667, 0.4739], ["C", 0.3333, 0.0, 0.4739], ["C", 0.1667, 0.1667, 0.4739], ["C", 0.3333, 0.5, 0.4739], ["C", 0.5, 0.8333, 0.4739], ["C", 0.5, 0.3333, 0.4739], ["C", 0.6667, 0.6667, 0.4739], ["C", 0.8333, 0.0, 0.4739], ["C", 0.6667, 0.1667, 0.4739], ["C", 0.8333, 0.5, 0.4739], ["C", 0.0, 0.8333, 0.4739], ["C", 0.0, 0.3333, 0.4739], ["Si", 0.1667, 0.6667, 0.4328], ["Si", 0.3333, 0.0, 0.4328], ["Si", 0.1667, 0.1667, 0.4328], ["Si", 0.3333, 0.5, 0.4328], ["Si", 0.5, 0.8333, 0.4328], ["Si", 0.5, 0.3333, 0.4328], ["Si", 0.6667, 0.6667, 0.4328], ["Si", 0.8333, 0.0, 0.4328], ["Si", 0.6667, 0.1667, 0.4328], ["Si", 0.8333, 0.5, 0.4328], ["Si", 0.0, 0.8333, 0.4328], ["Si", 0.0, 0.3333, 0.4328], ["C", 1.0, 0.5, 0.4192], ["C", 0.1667, 0.8333, 0.4192], ["C", 0.0, 0.0, 0.4192], ["C", 0.1667, 0.3333, 0.4192], ["C", 0.3333, 0.6667, 0.4192], ["C", 0.3333, 0.1667, 0.4192], ["C", 0.5, 0.5, 0.4192], ["C", 0.6667, 0.8333, 0.4192], ["C", 0.5, 1.0, 0.4192], ["C", 0.6667, 0.3333, 0.4192], ["C", 0.8333, 0.6667, 0.4192], ["C", 0.8333, 0.1667, 0.4192], ["Si", 1.0, 0.5, 0.3779], ["Si", 0.1667, 0.8333, 0.3779], ["Si", 0.0, 0.0, 0.3779], ["Si", 0.1667, 0.3333, 0.3779], ["Si", 0.3333, 0.6667, 0.3779], ["Si", 0.3333, 0.1667, 0.3779], ["Si", 0.5, 0.5, 0.3779], ["Si", 0.6667, 0.8333, 0.3779], ["Si", 0.5, 1.0, 0.3779], ["Si", 0.6667, 0.3333, 0.3779], ["Si", 0.8333, 0.6667, 0.3779], ["Si", 0.8333, 0.1667, 0.3779], ["C", 0.1667, 0.6667, 0.3641], ["C", 0.3333, 0.0, 0.3641], ["C", 0.1667, 0.1667, 0.3641], ["C", 0.3333, 0.5, 0.3641], ["C", 0.5, 0.8333, 0.3641], ["C", 0.5, 0.3333, 0.3641], ["C", 0.6667, 0.6667, 0.3641], ["C", 0.8333, 0.0, 0.3641], ["C", 0.6667, 0.1667, 0.3641], ["C", 0.8333, 0.5, 0.3641], ["C", 0.0, 0.8333, 0.3641], ["C", 0.0, 0.3333, 0.3641], ["H", 0.1667, 0.6667, 0.3408], ["H", 0.3333, 0.0, 0.3408], ["H", 0.1667, 0.1667, 0.3408], ["H", 0.3333, 0.5, 0.3408], ["H", 0.5, 0.8333, 0.3408], ["H", 0.5, 0.3333, 0.3408], ["H", 0.6667, 0.6667, 0.3408], ["H", 0.8333, 0.0, 0.3408], ["H", 0.6667, 0.1667, 0.3408], ["H", 0.8333, 0.5, 0.3408], ["H", 0.0, 0.8333, 0.3408], ["H", 0.0, 0.3333, 0.3408], ["Si", 0.9962, 0.4986, 0.9991], ["Si", 0.1665, 0.8306, 0.0004], ["Si", 0.9959, 0.0012, 0.9994], ["Si", 0.1597, 0.3328, 0.0008], ["Si", 0.3342, 0.6665, 0.002], ["Si", 0.3276, 0.1634, 0.0002], ["Si", 0.4942, 0.4938, 0.9991], ["Si", 0.6668, 0.8345, 0.0011], ["Si", 0.5021, 0.9965, 0.0007], ["Si", 0.6591, 0.3262, 0.9987], ["Si", 0.8318, 0.6688, 0.9989], ["Si", 0.8309, 0.1686, 0.9996], ["C", 0.1645, 0.6638, 0.0138], ["C", 0.3329, 0.9988, 0.0133], ["C", 0.163, 0.1657, 0.0135], ["C", 0.3312, 0.4975, 0.0139], ["C", 0.5, 0.8316, 0.015], ["C", 0.4958, 0.3299, 0.0131], ["C", 0.663, 0.6635, 0.0127], ["C", 0.8321, 0.0012, 0.0139], ["C", 0.6647, 0.1661, 0.014], ["C", 0.8282, 0.4981, 0.012], ["C", 0.9991, 0.8341, 0.0128], ["C", 0.9959, 0.3343, 0.014], ["Si", 0.1659, 0.6657, 0.0549], ["Si", 0.3334, 0.0, 0.0547], ["Si", 0.1658, 0.1662, 0.0547], ["Si", 0.3332, 0.4994, 0.0549], ["Si", 0.5003, 0.8333, 0.0555], ["Si", 0.4994, 0.3328, 0.0545], ["Si", 0.6657, 0.6656, 0.0544], ["Si", 0.8333, 0.0005, 0.0548], ["Si", 0.6665, 0.1669, 0.0548], ["Si", 0.8321, 0.4992, 0.0541], ["Si", 0.9997, 0.8336, 0.0544], ["Si", 0.999, 0.3337, 0.0548], ["C", 0.1667, 0.5, 0.0685], ["C", 0.3333, 0.8333, 0.0685], ["C", 0.1667, 1.0, 0.0685], ["C", 0.3333, 0.3333, 0.0685], ["C", 0.5, 0.6667, 0.0685], ["C", 0.5, 0.1667, 0.0685], ["C", 0.6667, 0.5, 0.0685], ["C", 0.8333, 0.8333, 0.0685], ["C", 0.6667, 1.0, 0.0685], ["C", 0.8333, 0.3333, 0.0685], ["C", 0.0, 0.6667, 0.0685], ["C", 0.0, 0.1667, 0.0685], ["Si", 0.1667, 0.5, 0.1098], ["Si", 0.3333, 0.8333, 0.1098], ["Si", 0.1667, 1.0, 0.1098], ["Si", 0.3333, 0.3333, 0.1098], ["Si", 0.5, 0.6667, 0.1098], ["Si", 0.5, 0.1667, 0.1098], ["Si", 0.6667, 0.5, 0.1098], ["Si", 0.8333, 0.8333, 0.1098], ["Si", 0.6667, 1.0, 0.1098], ["Si", 0.8333, 0.3333, 0.1098], ["Si", 0.0, 0.6667, 0.1098], ["Si", 0.0, 0.1667, 0.1098], ["C", 0.1667, 0.6667, 0.1235], ["C", 0.3333, 0.0, 0.1235], ["C", 0.1667, 0.1667, 0.1235], ["C", 0.3333, 0.5, 0.1235], ["C", 0.5, 0.8333, 0.1235], ["C", 0.5, 0.3333, 0.1235], ["C", 0.6667, 0.6667, 0.1235], ["C", 0.8333, 0.0, 0.1235], ["C", 0.6667, 0.1667, 0.1235], ["C", 0.8333, 0.5, 0.1235], ["C", 0.0, 0.8333, 0.1235], ["C", 0.0, 0.3333, 0.1235], ["Si", 0.1667, 0.6667, 0.1647], ["Si", 0.3333, 0.0, 0.1647], ["Si", 0.1667, 0.1667, 0.1647], ["Si", 0.3333, 0.5, 0.1647], ["Si", 0.5, 0.8333, 0.1647], ["Si", 0.5, 0.3333, 0.1647], ["Si", 0.6667, 0.6667, 0.1647], ["Si", 0.8333, 0.0, 0.1647], ["Si", 0.6667, 0.1667, 0.1647], ["Si", 0.8333, 0.5, 0.1647], ["Si", 0.0, 0.8333, 0.1647], ["Si", 0.0, 0.3333, 0.1647], ["C", 1.0, 0.5, 0.1783], ["C", 0.1667, 0.8333, 0.1783], ["C", 0.0, 0.0, 0.1783], ["C", 0.1667, 0.3333, 0.1783], ["C", 0.3333, 0.6667, 0.1783], ["C", 0.3333, 0.1667, 0.1783], ["C", 0.5, 0.5, 0.1783], ["C", 0.6667, 0.8333, 0.1783], ["C", 0.5, 1.0, 0.1783], ["C", 0.6667, 0.3333, 0.1783], ["C", 0.8333, 0.6667, 0.1783], ["C", 0.8333, 0.1667, 0.1783], ["Si", 1.0, 0.5, 0.2196], ["Si", 0.1667, 0.8333, 0.2196], ["Si", 0.0, 0.0, 0.2196], ["Si", 0.1667, 0.3333, 0.2196], ["Si", 0.3333, 0.6667, 0.2196], ["Si", 0.3333, 0.1667, 0.2196], ["Si", 0.5, 0.5, 0.2196], ["Si", 0.6667, 0.8333, 0.2196], ["Si", 0.5, 1.0, 0.2196], ["Si", 0.6667, 0.3333, 0.2196], ["Si", 0.8333, 0.6667, 0.2196], ["Si", 0.8333, 0.1667, 0.2196], ["C", 0.1667, 0.6667, 0.2333], ["C", 0.3333, 0.0, 0.2333], ["C", 0.1667, 0.1667, 0.2333], ["C", 0.3333, 0.5, 0.2333], ["C", 0.5, 0.8333, 0.2333], ["C", 0.5, 0.3333, 0.2333], ["C", 0.6667, 0.6667, 0.2333], ["C", 0.8333, 0.0, 0.2333], ["C", 0.6667, 0.1667, 0.2333], ["C", 0.8333, 0.5, 0.2333], ["C", 0.0, 0.8333, 0.2333], ["C", 0.0, 0.3333, 0.2333], ["H", 0.1667, 0.6667, 0.2567], ["H", 0.3333, 0.0, 0.2567], ["H", 0.1667, 0.1667, 0.2567], ["H", 0.3333, 0.5, 0.2567], ["H", 0.5, 0.8333, 0.2567], ["H", 0.5, 0.3333, 0.2567], ["H", 0.6667, 0.6667, 0.2567], ["H", 0.8333, 0.0, 0.2567], ["H", 0.6667, 0.1667, 0.2567], ["H", 0.8333, 0.5, 0.2567], ["H", 0.0, 0.8333, 0.2567], ["H", 0.0, 0.3333, 0.2567], ["O", 0.9503, 0.6956, 0.7662], ["Tb", 0.943, 0.8399, 0.8021], ["O", 0.8497, 0.1566, 0.6321], ["Tb", 0.9967, 0.6388, 0.6655], ["O", 0.711, 0.8054, 0.7501], ["Tb", 0.5139, 0.3525, 0.6668], ["O", 0.5977, 0.8347, 0.9007], ["O", 0.6118, 0.5032, 0.7076], ["O", 0.9936, 0.508, 0.9629], ["O", 0.9933, 0.4724, 0.8055], ["O", 0.3032, 0.1085, 0.7449], ["O", 0.2259, 0.6752, 0.6781], ["Tb", 0.1232, 0.1446, 0.6659], ["O", 0.317, 0.8802, 0.9142], ["O", 0.3246, 0.1615, 0.6369], ["O", 0.0122, 0.4211, 0.8813], ["Tb", 0.0164, 0.0362, 0.8713], ["Tb", 0.3663, 0.925, 0.6688], ["O", 0.8846, 0.8846, 0.9045], ["O", 0.5901, 0.9338, 0.6745], ["O", 0.3456, 0.6724, 0.9662], ["Tb", 0.5391, 0.1393, 0.7334], ["O", 0.208, 0.5345, 0.7199], ["O", 0.3117, 0.3285, 0.6878], ["O", 0.5136, 0.1588, 0.6848], ["Tb", 0.3271, 0.5344, 0.6638], ["O", 0.9624, 0.8015, 0.8489], ["O", 0.823, 0.407, 0.7382], ["B", 0.8678, 0.3772, 0.8201], ["O", 0.3048, 0.5186, 0.9128], ["O", 0.2647, 0.2899, 0.7868], ["O", 0.9967, 0.8603, 0.6736], ["O", 0.6619, 0.3302, 0.6336], ["Tb", 0.6039, 0.3334, 0.8639], ["Tb", 0.4652, 0.7759, 0.7392], ["B", 0.8224, 0.3497, 0.7118], ["O", 0.3187, 0.1598, 0.9637], ["O", 0.1491, 0.3329, 0.9656], ["O", 0.8626, 0.7066, 0.6338], ["Tb", 0.0671, 0.2877, 0.8041], ["O", 0.6946, 0.6607, 0.7921], ["B", 0.6504, 0.7441, 0.776], ["Tb", 0.4513, 0.5012, 0.8079], ["O", 0.9213, 0.1663, 0.8946], ["O", 0.4522, 0.3106, 0.831], ["O", 0.9971, 0.4976, 0.633], ["O", 0.0069, 0.6718, 0.9123], ["Tb", 0.3681, 0.1616, 0.7936], ["O", 0.0354, 0.302, 0.7571], ["Tb", 0.8122, 0.0152, 0.9345], ["Tb", 0.0462, 0.5193, 0.7576], ["Tb", 0.2655, 0.5188, 0.865], ["O", 0.0754, 0.6616, 0.7157], ["O", 0.9883, 0.0031, 0.9632], ["Tb", 0.4522, 0.0961, 0.9369], ["O", 0.4855, 0.9492, 0.8294], ["O", 0.3587, 0.693, 0.6314], ["O", 0.1711, 0.824, 0.9648], ["B", 0.1755, 0.6255, 0.7056], ["O", 0.7849, 0.2049, 0.7106], ["O", 0.5521, 0.1477, 0.8918], ["O", 0.6437, 0.3144, 0.9625], ["O", 0.7207, 0.5279, 0.8906], ["Tb", 0.7091, 0.7387, 0.8717], ["O", 0.5126, 0.9887, 0.9656], ["O", 0.8303, 0.1717, 0.9645], ["O", 0.6591, 0.8469, 0.6317], ["O", 0.5362, 0.7542, 0.7881], ["O", 0.1694, 0.3334, 0.6353], ["Tb", 0.984, 0.6192, 0.8668], ["O", 0.4687, 0.5218, 0.7454], ["Tb", 0.2916, 0.7628, 0.8123], ["O", 0.7938, 0.9231, 0.8416], ["O", 0.4802, 0.482, 0.9623], ["Tb", 0.713, 0.529, 0.7529], ["B", 0.9964, 0.287, 0.8781], ["O", 0.837, 0.4198, 0.6861], ["Tb", 0.1747, 0.8648, 0.7469], ["O", 0.6711, 0.8378, 0.9653], ["B", 0.5225, 0.5563, 0.7167], ["Tb", 0.4628, 0.9166, 0.8789], ["Tb", 0.8074, 0.5023, 0.9367], ["Tb", 0.2705, 0.3057, 0.9353], ["O", 0.0419, 0.1234, 0.7112], ["O", 0.1848, 0.1046, 0.9058], ["O", 0.2607, 0.5233, 0.8153], ["Tb", 0.6925, 0.9975, 0.8087], ["O", 0.4924, 0.6444, 0.7004], ["O", 0.5673, 0.3065, 0.7687], ["O", 0.9248, 0.0373, 0.7874], ["O", 0.4933, 0.5864, 0.8532], ["O", 0.8359, 0.6775, 0.9628], ["Tb", 0.5067, 0.6727, 0.938], ["B", 0.5965, 0.9121, 0.6458], ["Tb", 0.0641, 0.8933, 0.9326], ["O", 0.0879, 0.2751, 0.8561], ["O", 0.625, 0.014, 0.7576], ["Tb", 0.8623, 0.0765, 0.7414], ["O", 0.8225, 0.2323, 0.8176], ["O", 0.233, 0.7082, 0.8598], ["Tb", 0.1832, 0.6528, 0.9345], ["O", 0.8052, 0.4318, 0.8384], ["O", 0.9798, 0.9716, 0.6311], ["O", 0.3737, 0.9075, 0.7183], ["O", 0.1929, 0.9185, 0.7969], ["B", 0.944, 0.8461, 0.6467], ["O", 0.1743, 0.8305, 0.6345], ["Tb", 0.7272, 0.2013, 0.6622], ["O", 0.2613, 0.7274, 0.7653], ["O", 0.5345, 0.9926, 0.631], ["O", 0.4912, 0.5003, 0.6349], ["Tb", 0.2357, 0.2888, 0.7363]]}, "definitions": "The barrier for holes is the channel's valence edge less the insulator's, and that for electrons is the insulator's conduction edge less the channel's. By our own rule, the glass's valence edge passes over one filled level for every 20 anions, which in oxides usually puts it 0.2 to 0.7 eV under the highest, and with nitrogen can put it further. Its conduction edge passes over up to as many empty levels that are spread over fewer than ten atoms.", "run_times": ["r²SCAN and HSE06 on the channel's crystal in our DFT code (8 atoms): 8 s on 16 vCPUs (Intel Xeon).", "melt, quench and vibrations of the glass with PET-MAD, 6 runs (100 atoms): 1,141 to 2,041 s each on 4 vCPUs (AMD EPYC, Intel Xeon).", "r²SCAN relaxation of the glass in our DFT code, 6 runs (100 atoms): 145 to 652 s each on 16 vCPUs (AMD EPYC).", "levels of the glass in our DFT code, once with HSE06 and twice with dielectric-dependent PBE0, 6 runs (100 atoms): 186 to 471 s each on 16 vCPUs (AMD EPYC, Intel Xeon).", "melt and quench of the insulator on the channel with PET-MAD, 10 runs (280 atoms): 829 to 5,136 s each on 16 vCPUs (AMD EPYC, Intel Xeon).", "r²SCAN relaxation of the stack in our DFT code, 10 runs (376 atoms): 219 to 445 s each on 16 vCPUs (AMD EPYC)."]}